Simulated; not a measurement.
{"formula": "MgAgSb", "space_group": "I-4c2", "property": "dielectric response", "method": {"name": "r²SCAN perturbation theory, at 0 K", "program": "dft"}, "notes": ["The indices and the reflectance, at normal incidence, hold well below the gap and above the vibrations, and the polarisability is by Clausius and Mossotti's relation. A single permittivity is a mean over directions, and the single index and the reflectance follow from the mean electronic permittivity. The principal indices are listed lowest first, and the birefringence is their spread.", "Tensors have x along a and y in the plane of a and b, and a Born tensor is that of the atom at its site's listed position, with a row for each direction of the field. An element's sites are numbered in the structure's order.", "The listed frequencies are harmonic, at Γ and transverse, with each degenerate set given once. Stability away from Γ wasn't calculated.", "The static permittivity is for a cell that keeps its shape, so it leaves out any part from a piezoelectric strain.", "The values leave out spin–orbit coupling."], "caution": "Some of these results are doubtful; see the notes after them.", "values": {"static_permittivity": 31.7, "electronic_permittivity": 20.8, "ionic_permittivity": 10.9, "refractive_index": 4.56, "principal_refractive_indices": [4.548, 4.548, 4.571], "birefringence": 0.023, "reflectance_below_the_gap": 0.41, "electronic_polarisability_Å3_per_formula_unit": 13.9, "static_permittivity_tensor": [[31.4, 0, 0], [0, 31.4, 0], [0, 0, 32.1]], "electronic_permittivity_tensor": [[20.7, 0, 0], [0, 20.7, 0], [0, 0, 20.9]], "born_charges_e": [{"site": "Mg", "mean": 2.69, "tensor": [[2.73, -0.24, 0.02], [-0.46, 2.65, -0.03], [0.16, 0.02, 2.7]]}, {"site": "Ag1", "mean": 0.66, "tensor": [[0.71, 0.3, 0], [0.3, 0.71, 0], [0, 0, 0.55]]}, {"site": "Ag2", "mean": 0.72, "tensor": [[0.78, 0.27, 0], [-0.27, 0.78, 0], [0, 0, 0.6]]}, {"site": "Ag3", "mean": 0.38, "tensor": [[0.35, -0.07, -0.15], [-0.07, 0.35, 0.15], [0.05, -0.05, 0.45]]}, {"site": "Sb", "mean": -3.23, "tensor": [[-3.16, 0.01, 0.17], [0.08, -3.31, -0.02], [0.25, -0.11, -3.21]]}], "infrared_active_frequencies_cm-1": [35, 50, 52, 55, 56, 59, 64, 72, 83, 96, 97, 102, 108, 110, 118, 119, 133, 134, 164, 167, 170, 173, 181, 187, 204, 205, 246], "permittivity_that_each_adds": [0.01, 0.02, 0.0, 0.05, 0.0, 0.0, 0.1, 0.01, 0.31, 0.18, 0.0, 0.12, 0.12, 0.08, 0.17, 0.75, 0.04, 0.0, 2.62, 2.04, 2.71, 0.27, 0.01, 0.55, 0.5, 0.27, 0.0], "other_optical_frequencies_cm-1": [17, 35, 49, 56, 60, 75, 94, 97, 105, 109, 121, 124, 134, 134, 137, 168, 178, 179, 183, 198, 201, 203, 229, 238], "highest_polar_longitudinal_frequency_cm-1": 246}, "structure": {"cell": {"a": 9.221, "c": 12.653}, "sites": [["Mg", "16i", 0.0276, 0.2809, 0.1133], ["Ag", "4a", 0, 0, 0.25], ["Ag", "4b", 0, 0, 0], ["Ag", "8e", 0.2801, 0.2801, 0.25], ["Sb", "16i", 0.0267, 0.2661, 0.3832]], "relaxed_in": "r²SCAN", "starting_structure": "a measured one from the Crystallography Open Database"}, "ground_state": {"method": "r²SCAN", "program": "dft", "energy_above_hull_meV_per_atom": 23, "magnetic_order": "none"}, "notes_on_the_results": {"notes": ["The k-mesh may be coarse for the vibrations. It wasn't refined further, since a small error in their forces would change the static permittivity by under 4%.", "The least direct gap is only 0.65 eV in r²SCAN, whose gaps are usually too narrow, so the electronic permittivity and the figures that grow with it may be too large. In our tests r²SCAN's ε∞ was 7% above measurement in GaAs, but 29% in Cu₂O, whose band edge has d states.", "Of the 10.9 that the ions add to the mean permittivity, 2.71 comes from the vibration at 170 cm⁻¹ (kinetic energy 80% Mg and 17% Sb), 2.62 from that at 164 cm⁻¹ (79% Mg and 16% Sb) and 2.04 from that at 167 cm⁻¹ (71% Mg, 18% Sb and 11% Ag). The lowest vibration that adds 0.1 or more is at 83 cm⁻¹ (73% Sb, 15% Ag and 12% Mg), and adds 0.31. The polar vibrations' mean frequency, weighted by what each adds and taken over inverse squares, is 148 cm⁻¹. That leaves out those under 64 cm⁻¹, which together add only 0.08.", "The lowest optical vibration's kinetic energy is 52% Ag and 40% Sb, and the highest one's 97% Mg.", "The lowest frequency is too near zero to tell whether the crystal would distort, since for such a vibration a real one under 20 cm⁻¹ can't be told from an imaginary one.", "With so narrow a gap the electronic permittivity can be far off.", "The remaining notes are on the crystal's structure and ground state.", "In r²SCAN, a gap as narrow as this crystal's is often half the real one, or less."], "on_the_method": {"known_error": "In our tests against measurements, in r²SCAN, electronic permittivities over 5, in transition metals' compounds, were typically 16% too high (12 crystals), and static ones from 20 to 40 were 16% off (20, mostly measured at room temperature)."}}, "run_times": {"this_property": ["r²SCAN DFPT Γ-point phonons, permittivity and Born charges with their ground state (24 atoms, 75 k-points, 8×8×8 k-mesh for the density and further k-points of its own for the field's response): 21 min on 16 vCPUs (Intel Xeon)."]}}